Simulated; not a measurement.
{"formula": "C18H16O5S", "space_group": "P-1", "property": "band gap", "method": {"name": "HSE06, without phonons or spin–orbit coupling, but for the values that name the coupling", "program": "dft", "known_error": ""}, "notes": ["Coordinates of k are in the reciprocal axes of the conventional cell."], "values": {"band_gap_eV": 3.28, "gap_type": "indirect", "valence_top_at": "zone-boundary point k = (0.5, 0, 0)", "conduction_bottom_at": "zone-boundary point k = (0, 0.5, 0.5)", "least_direct_gap_eV": 3.4, "least_direct_gap_at": "zone-boundary point k = (0.5, 0.5, 0)", "band_gap_with_spin_orbit_eV": 3.28}, "structure": {"cell": {"a": 4.896, "b": 12.189, "c": 13.542, "alpha": 69.95, "beta": 84.88, "gamma": 78.08}, "sites": [["C", "2i", -0.0101, 0.2202, 0.3425], ["C", "2i", 0.0089, 0.3457, 0.4457], ["C", "2i", 0.0921, 0.1837, 0.9104], ["C", "2i", 0.1156, 0.6749, 0.6333], ["C", "2i", 0.1288, 0.6053, 0.8713], ["C", "2i", 0.1414, 0.808, 0.7371], ["C", "2i", 0.1993, 0.922, 0.7129], ["C", "2i", 0.221, 0.722, 0.8353], ["C", "2i", 0.2116, 0.1386, 0.4], ["C", "2i", 0.2354, 0.2646, 0.5004], ["C", "2i", 0.2895, 0.7693, 0.2911], ["C", "2i", 0.3367, 0.1605, 0.4771], ["C", "2i", 0.3576, 0.9477, 0.7788], ["C", "2i", 0.3729, 0.593, 0.6846], ["C", "2i", 0.3563, 0.1117, 0.0637], ["C", "2i", 0.3807, 0.7486, 0.9011], ["C", "2i", 0.3666, 0.2935, 0.5804], ["C", "2i", 0.4571, 0.8597, 0.8718], ["H", "2i", -0.02, 0.7293, 0.1469], ["H", "2i", 0.0713, 0.574, 0.5353], ["H", "2i", 0.0822, 0.8537, 0.0446], ["H", "2i", 0.086, 0.3888, 0.1494], ["H", "2i", 0.1322, 0.9891, 0.6384], ["H", "2i", 0.1501, 0.5631, 0.9563], ["H", "2i", 0.1375, 0.8497, 0.2564], ["H", "2i", 0.2098, 0.121, 0.8739], ["H", "2i", 0.1901, 0.6925, 0.3287], ["H", "2i", 0.2902, 0.0589, 0.3803], ["H", "2i", 0.4157, 0.034, 0.757], ["H", "2i", 0.4387, 0.752, 0.2311], ["H", "2i", 0.4676, 0.534, 0.6409], ["H", "2i", 0.4393, 0.6825, 0.9769], ["H", "2i", 0.5258, 0.6422, 0.6943], ["H", "2i", 0.4836, 0.901, 0.4824], ["O", "2i", 0.2733, 0.2041, 0.9776], ["O", "2i", 0.2841, 0.0163, 0.0873], ["O", "2i", 0.2978, 0.3861, 0.5992], ["O", "2i", 0.3777, 0.5384, 0.1381], ["O", "2i", 0.428, 0.7939, 0.3687], ["S", "2i", 0.334, 0.4923, 0.819]], "relaxed_in": "r²SCAN+rVV10", "starting_structure": "a measured one from the Crystallography Open Database"}, "ground_state": {"method": "r²SCAN+rVV10", "program": "dft", "energy_above_hull_meV_per_atom": 203, "band_gap_eV": 2.43, "magnetic_order": "none"}, "notes_on_the_results": {"notes": ["Spin–orbit coupling doesn't change the gap in r²SCAN on this structure, and so is taken not to change HSE06's."]}, "run_times": {"this_property": ["HSE06 single point with band energies (80 atoms, 12 k-points, bands at 4 k-points): 57 s on 32 vCPUs (Intel Xeon).", "r²SCAN single point, 2 runs (80 atoms): 8 s (16 k-points) and 45 s (60 k-points) on 16 vCPUs.", "r²SCAN single point with band energies, 2 runs (80 atoms, 16 k-points): 16 s (bands at 37 k-points) and 30 s (bands at 80 k-points) on 16 vCPUs (AMD EPYC).", "r²SCAN+SOC single point with band energies (80 atoms, 16 k-points, with a search for the band edges over many further k-points): 52 s on 16 vCPUs (Intel Xeon).", "Together these used 71 vCPU-minutes.", "Of these, the runs added for a study of the band edges with spin–orbit coupling (methods run: r²SCAN, r²SCAN+SOC) used 40 vCPU-minutes.", "A calculation may also rest on runs that weren't added for it."]}}